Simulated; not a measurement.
{"formula": "KF", "space_group": "Fm-3m", "property": "an insulator's optical gap, which is its quasiparticle gap less the exciton's binding", "method": {"name": "G₀W₀ with the Bethe–Salpeter equation, starting from the crystal as relaxed in r²SCAN", "program": "dft", "as_run": ["Optical gap by G₀W₀ and the Bethe–Salpeter equation, in the DFT code, from r²SCAN's states on its structure from r²SCAN. Spin–orbit coupling, phonons and the ions' screening are left out."], "by_quantity": ["optical gap: G₀W₀ and the Bethe–Salpeter equation, for the lowest exciton, which may be dark or indirect"], "in_general": "The lowest singlet exciton's binding energy is taken off G₀W₀'s gap from r²SCAN, which copper can make 1 eV too low. Spin–orbit coupling, phonons and the ions' screening are left out. The result missed 45 measured optical gaps above 3 eV by 0.4 eV on average, against HSE06's 0.8. It was 0.3 eV too high in d⁰ and f⁰ oxides under 5 eV, probably partly because our basis is incomplete, and averaged 0.3 too low above 5 eV. The DFT code calculates the quasiparticle levels and solves the equation. Our own scripts extrapolate both in k-points and basis, subtract the binding from the gap, and use the Wannier–Mott formula for an exciton that is too wide.", "caveats": ["In our tests on seven fluorides this method lay 0.2 to 1.0 eV under the measured optical gap in six, and 1.4 eV over it in K₂SiF₆.", "No parameter was fitted to measurement, but r²SCAN is G₀W₀'s usual start here because it came nearest to measured gaps in tests, which may have included this crystal."]}, "notes": ["Optical gap by G₀W₀ and the Bethe–Salpeter equation, in the DFT code, from r²SCAN's states on its structure from r²SCAN. Spin–orbit coupling, phonons and the ions' screening are left out.", "In our tests on seven fluorides this method lay 0.2 to 1.0 eV under the measured optical gap in six, and 1.4 eV over it in K₂SiF₆."], "values": {"optical_gap_by_G₀W₀_and_the_Bethe–Salpeter_equation_in_eV": 9.04, "energy_of_the_lowest_direct_exciton_by_G₀W₀_and_the_Bethe–Salpeter_equation_in_eV": 9.04, "excess_of_the_least_direct_gap_over_the_band_gap_by_G₀W₀_before_the_exciton_in_eV": 0, "binding_energy_of_the_exciton_that_the_optical_gap_counts_in_eV": 1.62, "band_gap_by_G₀W₀_before_the_exciton_in_eV": 10.66, "is_found_to_have_a_dark_or_weak_lowest_exciton_with_no_bright_line_within_0.4_eV_(counted_as_no_if_its_brightness_isn't_calculated)": false}, "structure": {"cell": {"a": 5.318}, "sites": [["K", "4a", 0, 0, 0], ["F", "4b", 0.5, 0.5, 0.5]], "relaxed_in": "r²SCAN", "starting_structure": "a measured one from the Crystallography Open Database"}, "notes_on_the_results": {"notes": ["Band gap by G₀W₀: 10.66 eV, direct, at Γ. Other k-points, in another valley or along a flat band, lie so near an edge in energy that whether the gap is direct is too close to tell. Taken at face value, the valence band is 0.01 eV lower at a point near k = (0.18, 0.18, 0) than at Γ. Here k is in the reciprocal axes of the conventional cell.", "On r²SCAN's bands, all moved by one shift, the equation binds the lowest singlet exciton by 1.77 eV below the least direct gap, with an electronic permittivity of 1.83 in the random-phase approximation, after numerical corrections to the 1.70 and 1.70 eV that meshes of 216 and 512 k-points give. On G₀W₀'s own levels, by a run on a coarse mesh, that becomes 1.62 eV.", "The lowest singlet (3 states alike) is bright.", "Optical gap: 9.04 eV, with a numerical error of about 0.12 eV."], "on_the_method": {"uncertainty_of_the_calculation": {"optical gap": "0.12 eV"}}}, "run_times": {"this_calculation": ["G₀W₀@r²SCAN quasiparticle energies with their ground state, 6 runs (2 atoms): from 2 s (2×2×2 k-mesh, 93 bands, 100 eV screening cutoff) to 93 s (2×2×2 k-mesh, 1,263 bands, 600 eV screening cutoff) on 4 vCPUs (Intel Xeon), summing to 2.2 min.", "r²SCAN single point with band energies, 3 runs (2 atoms): from 1 s (6×6×6 k-mesh, bands at 9 k-points) to 2 s (1,024 k-points, bands at 53 k-points) on 4 vCPUs (Intel Xeon), summing to 4 s.", "r²SCAN DFPT permittivity and Born charges with their ground state (2 atoms, 7×7×7 k-mesh): 4 s on 4 vCPUs (Intel Xeon).", "BSE@r²SCAN singlet and triplet excitons with their ground state and RPA screening, 5 runs (2 atoms): from 2 s (6×6×6 k-mesh, 3 valence and 2 conduction bands, 30 empty bands in the screening, 50 eV screening cutoff) to 11 s (8×8×8 k-mesh, 3 valence and 2 conduction bands, 30 empty bands in the screening, 50 eV screening cutoff) on 16 vCPUs (AMD EPYC), summing to 24 s.", "BSE@G₀W₀@r²SCAN singlet exciton with its quasiparticle energies and ground state (2 atoms, 6×6×6 k-mesh, 3 valence and 2 conduction bands, 85 empty bands in the screening, 100 eV screening cutoff): 17 s on 16 vCPUs (AMD EPYC).", "Together these used 20 vCPU-minutes."]}}